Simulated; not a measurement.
{"formula": "UCuGa", "space_group": "P6_3/mmc", "property": "electric field gradients and quadrupole couplings", "method": {"name": "r²SCAN", "program": "dft", "known_error": "In our tests on 74 crystals, none a known magnet or with a U, 83 quadrupole couplings lay typically 10% from the measured ones, but small ones can be far off, and in four salts with nearly degenerate d orbitals Fe's Mössbauer splittings were mostly 1.6 to 3 times too large."}, "notes": ["The gradients are for atoms at rest. Vzz is the tensor's principal value of largest size. A coupling is the size of eQVzz/h, for the isotope's tabulated quadrupole moment Q (Stone, IAEA, INDC(NDS)-0833, 2021).", "Spin–orbit coupling is left out, which can move the gradients at and beside U. In our tests it moved some heavy elements' by next to nothing, and Bi's in Bi₂Se₃ by over half.", "The gradients are those of the magnetic state, whose order, uneven filling of the orbitals or slight distortion can give a site a gradient or an asymmetry that the structure's symmetry forbids. Where it makes a site's atoms differ, the largest is given. An NQR line leaves out the hyperfine field of that order, which would split it.", "The remaining notes are on the crystal's structure and ground state.", "A partly filled 5f shell has several states in r²SCAN, and a calculation can end in one that is up to 0.1 eV per atom above the lowest, with another gap and another ranking of the magnetic orders. In our tests, r²SCAN's volumes for metals with moments on uranium ran from 4% too small to 7% too large.", "DFT can miss strong correlation in the 5f bands of uranium, so the real states at the Fermi level may be quite different.", "r²SCAN can give a metal moments that are too large, or that the real one lacks, and can choose the wrong order."], "caution": "Some of these results are doubtful; see the notes after them.", "values": {"sites": {"U": {"Vzz_1e21_V_per_m2": null}, "Cu": {"Vzz_1e21_V_per_m2": -0.93, "asymmetry": 0.16, "Vzz_axis": "along c (towards a neighbouring Ga)", "isotope": "63Cu", "quadrupole_coupling_size_MHz": 4.96, "highest_NQR_line_MHz": 2.49}, "Ga": {"Vzz_1e21_V_per_m2": 2.7, "asymmetry": 0.08, "isotope": "69Ga", "quadrupole_coupling_size_MHz": 11.2, "highest_NQR_line_MHz": 5.6}}}, "structure": {"cell": {"a": 4.62, "c": 5.722}, "sites": [["U", "2a", 0, 0, 0], ["Cu", "2c", "1/3", "2/3", 0.25], ["Ga", "2d", "1/3", "2/3", 0.75]], "relaxed_in": "r²SCAN", "starting_structure": "a calculated one from the Materials Project"}, "ground_state": {"method": "r²SCAN", "program": "dft", "energy_above_hull_meV_per_atom": 0, "magnetic_order": "antiferromagnetic"}, "notes_on_the_results": {"notes": ["In 10²¹ V/m², Vzz comes out as +73.5 (asymmetry 0.02) at U. That isn't given as a value, since the f shell may be partly filled, and this calculation can't be relied on for which of its orbitals are filled.", "By Löwdin's projections, Cu's d orbitals hold 9.63 electrons, and dxy + dx²−y² − (dxz + dyz)/2 − dz² is −0.05, with z along the axis of Vzz. These counts move charge from anions to cations, so they compare only between sites with like neighbours, and to about 0.03 electron. A positive imbalance makes Vzz more positive, but uneven p orbitals, which aren't counted, often outweigh it.", "At Ga, a coarser mesh of k-points may change the gradient by up to a quarter, or by 0.04 × 10²¹ V/m² where it is small.", "The remaining notes are on the crystal's structure and ground state.", "Learned potentials relaxed some other structures of this formula and put them higher, and DFT didn't calculate them, so one may still be lower.", "The ground state's moments on uranium are the spins alone, without the orbital moments that spin–orbit coupling brings. The real moments on uranium, and their order, may be quite different, and in many such metals they vanish."]}, "run_times": {"this_property": ["r²SCAN single point with electric field gradients, 2 runs (12 atoms, spin-polarised): 58 s (420 k-points) and 84 s (924 k-points) on 16 vCPUs (AMD EPYC).", "r²SCAN single point (12 atoms, 420 k-points, spin-polarised): 50 s on 16 vCPUs (AMD EPYC).", "Together these used 51 vCPU-minutes."]}}